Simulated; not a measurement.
{"material": "amorphous Al₀.₈B₀.₂O₁.₅ on monolayer MoS₂", "family": "amorphous insulators on monolayer channels", "design": {"channel": "MoS2", "host": "Al", "guest": "B", "share": 0.2, "nitrogen": 0}, "what": "one cell of amorphous Al₀.₈B₀.₂O₁.₅", "formula": "Al40B10O75", "method": "Quenched from the melt with the learned potential PET-MAD, which also gave the vibrations, and relaxed with its cell in r²SCAN (our DFT code). The gap with vibrations is from one snapshot, so its difference from the gap at rest is noisy. A gap is at Γ. It passes over one filled level for every 20 anions, and up to as many empty ones that are spread over fewer than ten atoms. Our DFT code is version 0.2.0, and VASP is version 6.6.1, in our patched build r10. PET-MAD gives forces in two ways, as the gradient of its energy and by a quicker direct prediction, which needn't agree with it. This cell was quenched with the gradient, and the glasses in the method's own check against measurements with the direct forces. The optical permittivity is from r²SCAN in VASP.", "check_against_measurements": {"summary": "This method failed its check, against 20 barriers for holes by photoemission on MoS₂ and WS₂ of one or more layers. A change of insulator was 1.31 eV off (root mean square), where 0.5 was allowed and predicting no change gives 1.28. The values were 1.0 eV off, and the worst, one each of TiO₂ and ZnO, 2.5 eV. Three changes of channel on silica were 0.95 eV off, against 0.57. Six conduction edges by internal photoemission were from 0.4 eV too low to 1.4 eV too high. These figures are from before hydrogen was tethered to the anions in the melt. The channel's gap, which the barrier for electrons subtracts, is unchecked, as are the density, the permittivity and the bonds.", "properties": {}}, "caveats": ["By our own rule, a cell is partly crystallised if its cations' strongest Bragg peak is over half a perfect crystal's. Glassy ones have 0.15 to 0.4 of it, and some lie between.", "The hybrid's gaps of these glasses can miss those of real films by about 2 eV either way. Silica's is 9.9 eV against a measured 8.9 (Afanas'ev and Stesmans, 2000)."], "quench_ps": 13.8, "partly_crystallised": false, "density_g_cm3": 2.688, "optical_permittivity_zz": 2.526, "gap_ev": {"r2scan": 4.477, "hse06": 5.579, "dielectric_dependent_pbe0": 7.792, "dielectric_dependent_pbe0_with_vibrations": 7.41}, "cations": {"Al": {"anions_around": 4.4, "median_bond_angstrom": 1.796}, "B": {"anions_around": 3.1, "median_bond_angstrom": 1.398}}, "largest_force_left_ev_angstrom": 0.055, "structure_from_learned_potential": {"lattice_angstrom": [[11.414, 0.0, 0.0], [0.0, 11.414, 0.0], [0.0, 0.0, 11.414]], "sites_fractional": [["B", 0.2114, 0.8414, 0.1631], ["O", 0.9703, 0.2968, 0.3905], ["O", 0.3543, 0.1065, 0.1212], ["O", 0.5385, 0.1185, 0.4815], ["O", 0.242, 0.6136, 0.6642], ["O", 0.3446, 0.8569, 0.177], ["O", 0.5748, 0.3128, 0.5514], ["Al", 0.6084, 0.9898, 0.5114], ["O", 0.0823, 0.6534, 0.4382], ["O", 0.6439, 0.5034, 0.0442], ["O", 0.0205, 0.2533, 0.81], ["O", 0.9549, 0.9451, 0.3478], ["O", 0.257, 0.581, 0.2908], ["O", 0.2031, 0.2841, 0.4252], ["Al", 0.3528, 0.9337, 0.8065], ["O", 0.6795, 0.7562, 0.6347], ["Al", 0.1428, 0.628, 0.9727], ["Al", 0.5578, 0.2575, 0.2349], ["B", 0.7428, 0.5315, 0.1068], ["B", 0.5561, 0.7642, 0.6097], ["O", 0.8496, 0.8709, 0.7871], ["Al", 0.9842, 0.7062, 0.5309], ["Al", 0.1988, 0.4714, 0.1974], ["Al", 0.591, 0.928, 0.9236], ["Al", 0.1996, 0.7065, 0.3654], ["B", 0.3423, 0.4763, 0.0593], ["Al", 0.6369, 0.6788, 0.996], ["O", 0.1135, 0.3557, 0.2088], ["O", 0.1414, 0.7389, 0.8625], ["Al", 0.4705, 0.154, 0.026], ["Al", 0.6676, 0.9913, 0.2535], ["Al", 0.8348, 0.9409, 0.9347], ["O", 0.492, 0.8758, 0.826], ["O", 0.4396, 0.2097, 0.891], ["B", 0.4527, 0.1523, 0.7869], ["B", 0.8678, 0.2697, 0.435], ["Al", 0.4471, 0.9876, 0.175], ["O", 0.8622, 0.6093, 0.5498], ["O", 0.2849, 0.8552, 0.6878], ["O", 0.1531, 0.9575, 0.1249], ["Al", 0.876, 0.1217, 0.1166], ["O", 0.9926, 0.6136, 0.0249], ["Al", 0.9771, 0.9153, 0.7091], ["O", 0.3792, 0.0723, 0.7459], ["B", 0.592, 0.6289, 0.3735], ["O", 0.1664, 0.1006, 0.333], ["Al", 0.9143, 0.728, 0.0991], ["O", 0.513, 0.8714, 0.5623], ["O", 0.5441, 0.2782, 0.082], ["O", 0.9532, 0.0056, 0.5939], ["Al", 0.0845, 0.2414, 0.3044], ["Al", 0.0408, 0.1222, 0.8909], ["O", 0.7182, 0.0122, 0.6139], ["Al", 0.9425, 0.5441, 0.8929], ["Al", 0.4709, 0.7582, 0.2008], ["O", 0.3582, 0.4331, 0.1735], ["O", 0.0866, 0.5047, 0.8561], ["O", 0.7721, 0.0108, 0.1454], ["O", 0.1616, 0.8287, 0.2782], ["Al", 0.0764, 0.9985, 0.2622], ["O", 0.4137, 0.4649, 0.9707], ["O", 0.8013, 0.4622, 0.1811], ["Al", 0.8444, 0.0213, 0.4901], ["Al", 0.7201, 0.5096, 0.8156], ["O", 0.9989, 0.1257, 0.2068], ["O", 0.7689, 0.2325, 0.731], ["O", 0.218, 0.3633, 0.6687], ["O", 0.8208, 0.2645, 0.1184], ["Al", 0.6984, 0.0948, 0.7386], ["Al", 0.2656, 0.1395, 0.4452], ["O", 0.9568, 0.4073, 0.6736], ["O", 0.9491, 0.8492, 0.0072], ["O", 0.5226, 0.008, 0.0335], ["O", 0.6094, 0.3921, 0.8386], ["O", 0.0431, 0.7824, 0.6509], ["Al", 0.2795, 0.3608, 0.5342], ["O", 0.3144, 0.7443, 0.4675], ["O", 0.3786, 0.235, 0.5313], ["Al", 0.8472, 0.4619, 0.5829], ["O", 0.7963, 0.3692, 0.4717], ["Al", 0.3488, 0.8771, 0.5451], ["O", 0.8737, 0.7965, 0.4548], ["O", 0.8415, 0.4244, 0.8865], ["Al", 0.2355, 0.058, 0.0368], ["O", 0.7139, 0.967, 0.3993], ["O", 0.2302, 0.5269, 0.0516], ["O", 0.6406, 0.6392, 0.8468], ["B", 0.7795, 0.3419, 0.1922], ["O", 0.6985, 0.3104, 0.2798], ["Al", 0.1127, 0.8672, 0.9538], ["O", 0.5593, 0.1765, 0.7271], ["O", 0.7727, 0.6482, 0.0842], ["Al", 0.3994, 0.4913, 0.3211], ["O", 0.3578, 0.4877, 0.4787], ["O", 0.7057, 0.8215, 0.9469], ["Al", 0.0989, 0.3886, 0.7503], ["O", 0.4885, 0.6705, 0.6133], ["O", 0.8483, 0.6271, 0.8045], ["O", 0.512, 0.7112, 0.0674], ["O", 0.5, 0.3628, 0.334], ["O", 0.5493, 0.1034, 0.2425], ["O", 0.6358, 0.5335, 0.4279], ["O", 0.4912, 0.6268, 0.3018], ["O", 0.7211, 0.4543, 0.6704], ["Al", 0.6355, 0.3209, 0.7008], ["Al", 0.752, 0.7072, 0.5004], ["O", 0.7013, 0.027, 0.8741], ["Al", 0.1808, 0.7388, 0.7144], ["Al", 0.5476, 0.3956, 0.977], ["O", 0.2613, 0.9428, 0.9324], ["Al", 0.8846, 0.3156, 0.7829], ["O", 0.9084, 0.7634, 0.2474], ["O", 0.1541, 0.1636, 0.9774], ["O", 0.551, 0.8857, 0.2379], ["B", 0.9134, 0.8338, 0.3407], ["O", 0.3168, 0.0033, 0.4782], ["O", 0.0575, 0.9736, 0.8314], ["B", 0.4965, 0.2176, 0.525], ["Al", 0.75, 0.7486, 0.792], ["Al", 0.6431, 0.3806, 0.4203], ["O", 0.9081, 0.0831, 0.9665], ["O", 0.1721, 0.7611, 0.0722], ["Al", 0.3512, 0.6204, 0.5632], ["O", 0.6476, 0.7306, 0.3927], ["O", 0.8194, 0.1651, 0.4503]]}, "structure_after_r2scan": {"lattice_angstrom": [[11.369, -0.132, -0.05], [-0.132, 11.194, -0.206], [-0.05, -0.206, 11.595]], "sites_fractional": [["B", 0.2128, 0.842, 0.1609], ["O", 0.9568, 0.3137, 0.3567], ["O", 0.3589, 0.1102, 0.1201], ["O", 0.5279, 0.1042, 0.4799], ["O", 0.2272, 0.6072, 0.6552], ["O", 0.3458, 0.8582, 0.1765], ["O", 0.5782, 0.3077, 0.5412], ["Al", 0.6099, 0.9806, 0.5039], ["O", 0.0772, 0.6598, 0.4305], ["O", 0.6475, 0.4966, 0.0249], ["O", 0.0254, 0.2486, 0.8073], ["O", 0.9599, 0.9428, 0.3569], ["O", 0.2596, 0.5891, 0.2874], ["O", 0.1711, 0.272, 0.4524], ["Al", 0.3501, 0.9319, 0.8153], ["O", 0.6741, 0.7519, 0.6379], ["Al", 0.1436, 0.6239, 0.9732], ["Al", 0.5614, 0.266, 0.234], ["B", 0.7388, 0.5311, 0.0975], ["B", 0.5505, 0.7627, 0.613], ["O", 0.8481, 0.8698, 0.7881], ["Al", 0.982, 0.7107, 0.5269], ["Al", 0.2044, 0.4739, 0.1932], ["Al", 0.5921, 0.9291, 0.9214], ["Al", 0.1979, 0.7129, 0.3645], ["B", 0.3462, 0.4752, 0.056], ["Al", 0.6327, 0.6755, 0.9903], ["O", 0.1408, 0.3452, 0.2188], ["O", 0.1391, 0.7344, 0.8645], ["Al", 0.4755, 0.1545, 0.0286], ["Al", 0.6717, 0.9974, 0.2516], ["Al", 0.8352, 0.9397, 0.935], ["O", 0.4889, 0.8732, 0.8274], ["O", 0.4613, 0.2197, 0.8966], ["B", 0.4586, 0.1556, 0.7914], ["B", 0.8736, 0.2808, 0.4281], ["Al", 0.4504, 0.9903, 0.1729], ["O", 0.8636, 0.6135, 0.5616], ["O", 0.2823, 0.8492, 0.6976], ["O", 0.152, 0.9565, 0.1234], ["Al", 0.8802, 0.1234, 0.1186], ["O", 0.992, 0.6093, 0.0257], ["Al", 0.9767, 0.914, 0.7129], ["O", 0.3746, 0.0758, 0.7649], ["B", 0.5894, 0.6463, 0.3786], ["O", 0.1793, 0.0993, 0.3231], ["Al", 0.9124, 0.7276, 0.0962], ["O", 0.5082, 0.8731, 0.5709], ["O", 0.5497, 0.2829, 0.0852], ["O", 0.9535, 0.9995, 0.5989], ["Al", 0.0838, 0.239, 0.3073], ["Al", 0.0432, 0.1238, 0.8946], ["O", 0.7193, 0.0083, 0.6072], ["Al", 0.9431, 0.54, 0.8922], ["Al", 0.4704, 0.7574, 0.1978], ["O", 0.3653, 0.44, 0.1697], ["O", 0.0886, 0.5012, 0.858], ["O", 0.7729, 0.0117, 0.1429], ["O", 0.1627, 0.8329, 0.2753], ["Al", 0.0788, 0.9919, 0.2638], ["O", 0.4127, 0.4574, 0.9664], ["O", 0.7916, 0.47, 0.1798], ["Al", 0.8492, 0.0242, 0.4941], ["Al", 0.7187, 0.5045, 0.818], ["O", 0.0001, 0.1195, 0.2123], ["O", 0.7699, 0.2271, 0.7226], ["O", 0.2314, 0.3594, 0.6764], ["O", 0.8278, 0.2683, 0.1231], ["Al", 0.6964, 0.0884, 0.7341], ["Al", 0.2516, 0.1351, 0.453], ["O", 0.9638, 0.4028, 0.6733], ["O", 0.9489, 0.848, 0.0059], ["O", 0.5251, 0.0077, 0.0332], ["O", 0.6067, 0.3868, 0.827], ["O", 0.0407, 0.7803, 0.6533], ["Al", 0.272, 0.3594, 0.5356], ["O", 0.3097, 0.7475, 0.4718], ["O", 0.3764, 0.2386, 0.5076], ["Al", 0.8534, 0.4641, 0.5912], ["O", 0.8004, 0.3781, 0.4722], ["Al", 0.343, 0.8798, 0.5592], ["O", 0.8666, 0.7866, 0.4472], ["O", 0.8426, 0.4165, 0.8807], ["Al", 0.2334, 0.0625, 0.0431], ["O", 0.7196, 0.9797, 0.3942], ["O", 0.232, 0.5233, 0.0497], ["O", 0.636, 0.6362, 0.8418], ["B", 0.783, 0.3469, 0.1956], ["O", 0.7044, 0.3136, 0.284], ["Al", 0.1112, 0.8659, 0.9565], ["O", 0.5574, 0.1712, 0.7208], ["O", 0.7687, 0.6509, 0.0784], ["Al", 0.3988, 0.4956, 0.3195], ["O", 0.347, 0.4863, 0.4716], ["O", 0.7039, 0.8231, 0.9463], ["Al", 0.1067, 0.3844, 0.7504], ["O", 0.4795, 0.667, 0.6131], ["O", 0.8465, 0.6245, 0.812], ["O", 0.5105, 0.7004, 0.0688], ["O", 0.507, 0.3765, 0.3329], ["O", 0.553, 0.1092, 0.2421], ["O", 0.6499, 0.5544, 0.4302], ["O", 0.4933, 0.6322, 0.3038], ["O", 0.7246, 0.4526, 0.6704], ["Al", 0.6383, 0.3158, 0.691], ["Al", 0.7446, 0.6949, 0.5028], ["O", 0.7005, 0.0291, 0.8696], ["Al", 0.1739, 0.7332, 0.718], ["Al", 0.5423, 0.3792, 0.9619], ["O", 0.2607, 0.9435, 0.939], ["Al", 0.8894, 0.3085, 0.7768], ["O", 0.9074, 0.7655, 0.2423], ["O", 0.1546, 0.1686, 0.9844], ["O", 0.5539, 0.8881, 0.234], ["B", 0.9111, 0.8309, 0.3411], ["O", 0.2871, 0.0035, 0.5079], ["O", 0.0589, 0.9723, 0.8356], ["B", 0.4939, 0.2128, 0.5114], ["Al", 0.7468, 0.7443, 0.7899], ["Al", 0.6488, 0.392, 0.4203], ["O", 0.9101, 0.0848, 0.969], ["O", 0.1736, 0.7576, 0.0715], ["Al", 0.3401, 0.6204, 0.5609], ["O", 0.6349, 0.7532, 0.4102], ["O", 0.848, 0.1735, 0.4666]]}, "run_times": ["r²SCAN and HSE06 on the channel in our DFT code, 2 runs (3 to 12 atoms): 8 to 30 s each on 16 vCPUs (AMD EPYC, Intel Xeon).", "melt and quench of the film with PET-MAD, 16 runs (152 atoms): 932 to 2,640 s each on 4 vCPUs (AMD EPYC, Intel Xeon).", "relaxation of the sheet on the film with PET-MAD and D3, 16 runs (188 atoms): 267 to 714 s each on 4 vCPUs (AMD EPYC, Intel Xeon).", "r²SCAN+rVV10 relaxation of the stack in our DFT code, 16 runs (188 atoms): 43 to 129 s each on 16 vCPUs (AMD EPYC, Intel Xeon).", "melt, quench and vibrations of the glass with PET-MAD, on its energy's gradient, 6 runs (125 atoms): 3,114 to 3,451 s each on 4 vCPUs (Intel Xeon).", "r²SCAN relaxation of the glass in our DFT code, 6 runs (125 atoms): 137 to 640 s each on 16 vCPUs (AMD EPYC, Intel Xeon).", "levels of the glass in our DFT code, once with HSE06 and twice with dielectric-dependent PBE0, 6 runs (125 atoms): 153 to 411 s each on 16 vCPUs (AMD EPYC, Intel Xeon)."]}